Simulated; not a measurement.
{"material": "amorphous SiO₂/largely crystalline HfO₂ with an oxide layer of 75% Ti and 25% Nb", "family": "dipole layers between amorphous silica and largely crystalline hafnia", "design": {"dopant": "Ti", "codopant": "Nb", "share": 25}, "added_cations_1e14_per_cm2": {"Nb": 1.81, "Ti": 5.44}, "method": "Learned potentials made this structure. NEP89 quenched the two films, and PET-MAD relaxed them, and then, with every mass set to 25 u, melted the middle of the stack at 5000 K, held it at 3200 K for 4.5 ps, cooled it to 1400 K in 9 ps and then to 100 K, and relaxed it. r²SCAN at 500 eV (PAW, Γ point, dipole correction) then relaxed it for up to 12 steps, towards 0.12 eV/Å. Atoms tagged 0 stayed where the potentials put them, and those tagged 2 moved as one body. The undoped stacks' and crystalline oxides' values were calculated beforehand in the DFT code, with the same PAW files. A threshold shift is the vacuum step of a blank, which is the same stack with a layer of HfO₂, less this stack's.", "check_against_measurements": "This method missed its check: for six elements, differences between mean shifts were 0.32 V off, where 0.25 was allowed and predicting no change gives 0.44. That supports a large change's direction, and not its size. The other quantities are unchecked. No measured shift was compared for Nb. Measured with Ti alone, in other stacks: about +0.25 V for 1 nm of its oxide (Maeng et al., Applied Physics Letters 96, 082905, 2010).", "limits": "There is no silicon channel, gate metal or fixed charge, and the layer was put at the interface by hand. The potentials have no explicit long-range electrostatics. PET-MAD's energies favour large dipoles more than r²SCAN's do, so it probably exaggerates differences between layers. The slab's free faces can set its gap. The melt's height is fixed by an assumed volume for each oxide, which the added thickness mostly repeats.", "note": "This is one small glass. Its step scatters from glass to glass by 0.6 to 1.2 V, depending on the layer, so only the mean of many is a prediction. A state's shares are as the DFT code divides it among the atoms, and another division would give other shares.", "zero_of_the_shifts": "The blank only adds HfO₂ to HfO₂, which should shift nothing, yet its vacuum step lies 0.26 ± 0.05 V from that of the stack with no layer, for an unknown cause. So the zero of these shifts is unsure by about that much, and those from the blank were mostly more negative than the measured ones. This layer's mean shift is negative from the blank and positive from the stack with no layer, so the calculation doesn't show which way it moves a threshold.", "threshold_shift_of_all_cells_V": {"mean": -0.107, "standard_error": 0.066, "cells": 125, "mean_from_the_stack_with_no_layer": 0.155}, "r2SCAN": {"vacuum_step_hafnia_less_silica_eV": -1.245, "slab_gap_eV": 3.127, "highest_filled_state_shares": {"O": 0.95, "Si": 0.0, "Hf": 0.05, "Ti": 0.0, "Nb": 0.0}, "lowest_empty_state_shares": {"O": 0.22, "Si": 0.0, "Hf": 0.05, "Ti": 0.57, "Nb": 0.15}, "threshold_shift_V": 0.016, "largest_force_left_eV_per_angstrom": 0.081, "dopants": {"Nb": {"effective_coordination_number": 4.46, "oxygen_bond_angstrom": 1.915, "share_of_its_oxygens_on_Si": 0.22, "share_of_its_oxygens_on_Hf": 0.67}, "Ti": {"effective_coordination_number": 4.79, "oxygen_bond_angstrom": 1.897, "share_of_its_oxygens_on_Si": 0.12, "share_of_its_oxygens_on_Hf": 0.85}}, "Si_O_Si_bridges": 45, "oxygens_on_one_Si": 7, "O_O_bonds": 0}, "structure_from_the_learned_potentials": {"cell_angstrom": [10.5, 10.5, 29.0], "elements": "O Si O O Si Si O O O O O Si O Si O Si O O Si O O O O Si Si O Si O Si O Si O O O Si Si O O Si O O O Si O Si O Si Si Si O O O Si Si O O O Si O O O O O O O Si O O O O O O O O O Hf Hf O O O O O O O O Hf O O O O O O O Hf O O O O O O Hf Hf O O O O Hf O Hf Hf O O O Hf Hf O O O O Hf O O O Hf O Hf O O O Hf Hf Hf O Hf O Hf O Hf Hf Hf Hf O O Hf Ti Nb O Ti Ti O O Ti O Nb O O O O Ti Ti O O O O O O O O O", "tags": "1000001100100110001011011011110010101011100100010011000011100010000010102122111222221221122212122111122111111221111212211121222222222211112211111111111111111111111111111", "positions_angstrom": [[8.387, 9.498, 9.586], [5.124, 1.172, 6.187], [5.323, 3.706, 8.525], [8.865, 1.651, 5.89], [7.66, 2.62, 6.409], [10.136, 1.412, 6.86], [7.522, 1.781, 12.394], [3.555, 1.012, 10.155], [8.237, 4.099, 6.156], [4.528, 6.225, 8.531], [0.025, 8.818, 12.1], [8.641, 9.618, 8.017], [7.549, 8.554, 5.165], [2.854, 2.493, 10.481], [2.961, 2.676, 12.112], [0.167, 6.698, 8.551], [8.772, 8.165, 7.315], [3.753, 8.69, 8.992], [2.98, 10.117, 9.428], [9.89, 0.076, 7.738], [10.184, 4.302, 10.109], [5.061, 1.097, 12.734], [0.75, 8.021, 7.755], [9.709, 7.559, 11.485], [1.598, 9.31, 12.131], [2.434, 0.303, 8.051], [7.258, 8.821, 10.537], [8.124, 7.864, 11.51], [2.447, 3.987, 13.212], [3.292, 3.926, 9.793], [5.025, 7.752, 8.576], [9.002, 6.321, 5.346], [6.118, 1.846, 10.262], [10.246, 2.674, 7.889], [9.094, 2.065, 12.189], [6.013, 2.256, 8.722], [9.802, 1.177, 13.359], [3.163, 4.462, 7.128], [10.379, 2.758, 9.557], [1.467, 4.58, 12.033], [6.514, 9.98, 11.354], [3.552, 1.296, 5.807], [1.809, 5.321, 6.825], [2.1, 0.137, 12.872], [9.44, 5.14, 6.375], [1.423, 5.681, 8.378], [2.34, 0.419, 6.441], [10.406, 4.685, 11.684], [8.935, 7.883, 5.706], [7.305, 10.165, 7.292], [1.998, 9.453, 10.556], [9.538, 3.606, 12.521], [4.047, 4.688, 8.52], [1.264, 8.144, 6.206], [5.156, 1.198, 7.825], [0.493, 4.634, 6.105], [6.203, 7.945, 9.679], [6.261, 1.053, 11.679], [9.428, 1.864, 10.579], [9.471, 5.82, 7.852], [0.996, 1.225, 6.035], [10.416, 8.448, 5.302], [9.899, 6.127, 12.267], [2.024, 6.709, 5.959], [6.22, 2.295, 5.697], [6.49, 9.203, 6.244], [7.465, 2.416, 8.013], [5.609, 8.139, 7.1], [10.27, 7.208, 10.005], [2.268, 9.375, 5.918], [1.349, 2.251, 9.952], [5.518, 10.246, 5.51], [4.364, 5.054, 23.785], [2.529, 1.609, 16.703], [6.849, 10.302, 22.017], [8.324, 3.303, 23.404], [6.869, 6.913, 16.485], [5.455, 6.742, 17.832], [0.647, 5.091, 20.178], [1.599, 3.299, 22.018], [4.366, 8.551, 23.781], [6.846, 3.304, 22.021], [9.571, 3.311, 21.817], [4.367, 1.552, 23.782], [0.1, 7.076, 15.248], [5.734, 5.054, 22.312], [4.324, 10.305, 21.824], [6.383, 1.603, 20.226], [3.4, 10.336, 18.198], [1.599, 6.799, 22.02], [1.924, 1.547, 23.832], [9.619, 1.555, 23.77], [8.662, 0.119, 18.765], [0.485, 5.05, 22.303], [9.026, 9.552, 15.574], [7.178, 8.554, 23.832], [1.923, 5.047, 23.833], [1.045, 1.32, 20.075], [6.322, 8.75, 15.758], [8.22, 8.243, 17.411], [6.774, 2.934, 15.896], [0.488, 8.549, 22.301], [4.32, 6.805, 21.826], [3.028, 5.502, 19.568], [0.171, 4.51, 16.362], [0.793, 9.983, 18.062], [6.934, 10.301, 19.666], [1.907, 5.356, 14.302], [3.448, 1.241, 13.822], [0.489, 1.549, 22.3], [7.179, 1.552, 23.831], [4.983, 2.137, 15.583], [0.718, 8.518, 20.239], [10.201, 1.407, 18.477], [7.06, 3.596, 19.622], [1.924, 8.551, 23.832], [3.01, 8.017, 19.55], [6.848, 6.802, 22.022], [1.601, 10.3, 22.015], [2.393, 3.624, 19.875], [3.091, 4.248, 16.571], [5.691, 5.022, 20.19], [9.617, 5.055, 23.777], [9.879, 4.829, 18.46], [9.619, 8.551, 23.773], [8.325, 6.801, 23.405], [4.319, 3.308, 21.826], [9.572, 6.804, 21.816], [7.177, 5.052, 23.835], [3.069, 3.298, 23.411], [8.325, 10.301, 23.402], [5.736, 1.552, 22.31], [9.575, 10.303, 21.816], [3.071, 10.299, 23.408], [2.226, 8.065, 13.057], [4.475, 1.542, 17.58], [2.011, 8.196, 16.43], [4.754, 6.811, 19.62], [3.071, 6.799, 23.411], [5.737, 8.553, 22.31], [2.062, 9.947, 19.694], [0.368, 6.804, 18.229], [5.89, 8.567, 20.152], [10.355, 8.462, 16.754], [1.48, 6.852, 19.704], [9.227, 5.352, 15.189], [0.784, 10.143, 15.468], [7.389, 9.838, 16.575], [2.381, 10.112, 16.479], [5.958, 4.926, 15.738], [7.951, 6.565, 14.713], [9.724, 0.74, 15.134], [10.394, 1.83, 16.484], [2.068, 7.172, 14.71], [6.073, 0.122, 17.866], [7.817, 1.146, 15.795], [8.934, 2.913, 18.738], [3.781, 2.528, 19.114], [1.598, 3.236, 16.346], [4.201, 5.023, 15.302], [8.282, 5.135, 19.546], [4.022, 4.339, 13.608], [2.017, 2.823, 14.371], [8.494, 5.581, 16.959], [3.885, 6.812, 15.173], [3.595, 10.256, 15.198], [6.264, 2.982, 17.821], [8.356, 3.756, 14.875], [1.089, 3.317, 18.358]]}, "structure_after_r2SCAN": {"cell_angstrom": [10.5, 10.5, 29.0], "elements": "O Si O O Si Si O O O O O Si O Si O Si O O Si O O O O Si Si O Si O Si O Si O O O Si Si O O Si O O O Si O Si O Si Si Si O O O Si Si O O O Si O O O O O O O Si O O O O O O O O O Hf Hf O O O O O O O O Hf O O O O O O O Hf O O O O O O Hf Hf O O O O Hf O Hf Hf O O O Hf Hf O O O O Hf O O O Hf O Hf O O O Hf Hf Hf O Hf O Hf O Hf Hf Hf Hf O O Hf Ti Nb O Ti Ti O O Ti O Nb O O O O Ti Ti O O O O O O O O O", "tags": "1000001100100110001011011011110010101011100100010011000011100010000010102122111222221221122212122111122111111221111212211121222222222211112211111111111111111111111111111", "positions_angstrom": [[8.406, 9.47, 9.585], [5.124, 1.172, 6.187], [5.323, 3.706, 8.525], [8.865, 1.651, 5.89], [7.66, 2.62, 6.409], [10.136, 1.412, 6.86], [7.472, 1.896, 12.367], [3.539, 0.967, 10.128], [8.237, 4.099, 6.156], [4.528, 6.225, 8.531], [-0.01, 8.77, 12.094], [8.641, 9.618, 8.017], [7.549, 8.554, 5.165], [2.828, 2.443, 10.404], [2.983, 2.651, 12.006], [0.167, 6.698, 8.551], [8.772, 8.165, 7.315], [3.753, 8.69, 8.992], [2.952, 10.09, 9.407], [9.89, 0.076, 7.738], [10.118, 4.294, 10.026], [5.019, 1.057, 12.668], [0.75, 8.021, 7.755], [9.688, 7.511, 11.484], [1.554, 9.303, 12.035], [2.434, 0.303, 8.051], [7.27, 8.813, 10.543], [8.105, 7.795, 11.482], [2.445, 3.989, 13.015], [3.26, 3.879, 9.726], [5.025, 7.752, 8.576], [9.002, 6.321, 5.346], [6.097, 1.816, 10.244], [10.246, 2.674, 7.889], [9.056, 2.056, 12.071], [6.013, 2.256, 8.722], [9.775, 1.016, 13.065], [3.163, 4.462, 7.128], [10.345, 2.745, 9.522], [1.521, 4.591, 11.784], [6.615, 9.999, 11.393], [3.552, 1.296, 5.807], [1.809, 5.321, 6.825], [2.041, 0.138, 12.754], [9.44, 5.14, 6.375], [1.423, 5.681, 8.378], [2.34, 0.419, 6.441], [10.443, 4.653, 11.571], [8.935, 7.883, 5.706], [7.305, 10.165, 7.292], [1.883, 9.445, 10.449], [9.668, 3.536, 12.454], [4.047, 4.688, 8.52], [1.264, 8.144, 6.206], [5.156, 1.198, 7.825], [0.493, 4.634, 6.105], [6.186, 7.975, 9.686], [6.253, 1.058, 11.671], [9.32, 1.871, 10.461], [9.471, 5.82, 7.852], [0.996, 1.225, 6.035], [10.416, 8.448, 5.302], [9.878, 6.047, 12.25], [2.024, 6.709, 5.959], [6.22, 2.295, 5.697], [6.49, 9.203, 6.244], [7.465, 2.416, 8.013], [5.609, 8.139, 7.1], [10.279, 7.156, 10.022], [2.268, 9.375, 5.918], [1.295, 2.215, 9.952], [5.518, 10.246, 5.51], [4.169, 4.925, 23.349], [2.524, 1.484, 16.204], [6.654, 10.174, 21.582], [8.128, 3.174, 22.969], [6.821, 6.805, 16.111], [5.342, 6.625, 17.409], [0.494, 4.966, 19.755], [1.404, 3.171, 21.583], [4.171, 8.423, 23.346], [6.651, 3.175, 21.586], [9.376, 3.182, 21.381], [4.172, 1.424, 23.346], [0.071, 7.023, 14.931], [5.539, 4.925, 21.876], [4.129, 10.176, 21.389], [6.204, 1.451, 19.793], [3.292, 10.275, 17.897], [1.404, 6.67, 21.585], [1.729, 1.419, 23.396], [9.424, 1.426, 23.335], [8.547, 0.056, 18.404], [0.29, 4.921, 21.868], [8.961, 9.395, 15.26], [6.983, 8.425, 23.397], [1.728, 4.918, 23.398], [0.908, 1.233, 19.701], [6.278, 8.608, 15.323], [8.05, 8.184, 17.123], [6.736, 2.794, 15.532], [0.293, 8.42, 21.866], [4.125, 6.676, 21.391], [2.884, 5.387, 19.169], [0.089, 4.396, 15.955], [0.695, 9.907, 17.711], [6.816, 10.155, 19.262], [1.859, 5.334, 14.041], [3.392, 1.23, 13.755], [0.294, 1.42, 21.865], [6.984, 1.423, 23.396], [4.913, 2.047, 15.251], [0.571, 8.397, 19.823], [10.088, 1.305, 18.104], [6.954, 3.477, 19.23], [1.729, 8.422, 23.397], [2.87, 7.91, 19.159], [6.653, 6.674, 21.587], [1.406, 10.171, 21.58], [2.27, 3.506, 19.497], [3.024, 4.147, 16.293], [5.546, 4.888, 19.758], [9.422, 4.926, 23.342], [9.749, 4.73, 18.027], [9.424, 8.422, 23.337], [8.13, 6.672, 22.97], [4.124, 3.179, 21.391], [9.376, 6.675, 21.381], [6.982, 4.924, 23.399], [2.874, 3.17, 22.975], [8.13, 10.172, 22.967], [5.541, 1.423, 21.875], [9.379, 10.174, 21.381], [2.876, 10.17, 22.972], [2.272, 8.036, 12.834], [4.414, 1.433, 17.233], [1.959, 8.07, 16.212], [4.615, 6.688, 19.182], [2.876, 6.67, 22.975], [5.542, 8.424, 21.874], [1.938, 9.831, 19.35], [0.259, 6.688, 17.845], [5.726, 8.427, 19.732], [10.284, 8.328, 16.458], [1.356, 6.727, 19.326], [9.199, 5.304, 14.713], [0.734, 9.951, 15.144], [7.29, 9.712, 16.186], [2.342, 9.98, 16.185], [5.97, 4.81, 15.48], [7.857, 6.45, 14.299], [9.703, 0.552, 14.827], [10.345, 1.698, 16.121], [2.077, 7.132, 14.474], [5.965, -0.028, 17.467], [7.77, 1.02, 15.455], [8.817, 2.826, 18.305], [3.643, 2.437, 18.707], [1.502, 3.164, 16.026], [4.201, 4.967, 15.131], [8.116, 5.053, 19.055], [4.016, 4.315, 13.44], [1.904, 2.828, 14.11], [8.541, 5.639, 16.524], [3.881, 6.748, 14.93], [3.591, 10.059, 14.949], [6.179, 2.835, 17.447], [8.281, 3.704, 14.596], [0.979, 3.181, 17.969]]}, "run_times": ["melt and quench of 2 cells with the learned potential PET-MAD, 64 runs (169 atoms): 2,472 to 5,498 s each on 4 vCPUs (AMD EPYC, Intel Xeon).", "r²SCAN relaxation, 127 runs (169 atoms): 113 to 826 s each on 16 vCPUs (AMD EPYC, Intel Xeon).", "HSE06 single point, 4 runs (169 atoms): 507 to 950 s each on 16 vCPUs (AMD EPYC, Intel Xeon)."]}